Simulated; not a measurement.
{"title": "Selective deposition: binding and first reactions of BuSH [butanethiol] on bare C54-TiSi₂(001)", "notation": "A star marks what is bound to the surface.", "series": [{"series": "Selective deposition: BuSH [butanethiol] on each surface", "what_changes": "the surface"}, {"series": "Selective deposition: each inhibitor on bare C54-TiSi₂(001)", "what_changes": "the inhibitor"}], "method": {"slab": "The slab was cut from the bulk crystal, with 4 atomic layers. The lowest 2 are held at the bulk's places. For this record DFT relaxed all but the 48 held atoms of the slab's 96 (Ti₃₂Si₆₄), in a periodic cell of 12.55 by 12.62 Å at 98° (1.57 nm²) that is 27.5 Å high.", "dft": "Plane-wave PAW DFT, with a cutoff of 510 eV (around which the plane waves fade out), a 3×3 mesh of k-points centred on Γ, Gaussian smearing of 0.2 eV and a dipole correction. Each gas is one molecule in a box, at the same cutoff. Structures were converged on r²SCAN+rVV10's own forces, to 0.03 eV/Å unless a doubt says otherwise, by our optimiser, in which a learned potential only chooses the next point. Each energy is then a single point with a search for lower electronic states, magnetic ones included. The values in optB88-vdW, rev-vdW-DF2 and RPBE are such single points on r²SCAN+rVV10's structures, and not those methods' own minima or saddles. RPBE has no dispersion term, so can put a state that dispersion binds, as it does a large adsorbed molecule, far too high.", "search_for_poses": "Poses of the whole molecule were proposed by the learned potential PET-MAD-S 1.6.0 and another learned potential, from 240 starts and by brief heating. DFT relaxed 6 of the lowest. The bound state is the lowest that stayed whole, of those and of the reactions' own starts, and a lower one may exist.", "search_for_reactions": "The sorts of reaction were chosen by rule, from the molecule's groups and the face's sites. Each was searched with the potential PET-MAD (PET-MAD-S 1.6, learned from r²SCAN without spin), with D3(BJ) added, from many docked starts at a few sites of each kind and from the lowest poses, by climbing from half-made bonds and by driving them. DFT followed the likeliest paths of the likeliest sorts, going by their tops and by how firmly their products are held. A product is its own path's, and a lower one may lie at another site. A saddle has a negative curvature in DFT, and was followed down on both sides. No barrier was searched for between the gas, the bound state and a path's own start. A lower path, or another reaction altogether, may exist.", "warnings": "The optimiser's points go through the program's interface for dynamics, which can warn of a trajectory's energy whenever the search jumps to an unrelated structure. A real change of electronic state at a given structure shows against its single point, and is then listed as a doubt.", "states": "All of these are r²SCAN+rVV10's, unless a key names another method. An atom's number is its place in the cell, and a bonded neighbour is any atom within about 1.3 times the sum of the covalent radii, which at a saddle can be a mere contact. Energies count from the surface before the step, with any arriving gas far away. An imaginary wavenumber is from DFT's curvature along a direction that the optimiser's model gave, so its size is a lower limit. Where a molecule has no bound empty level, its LUMO is a state of its box. A d band's centre is taken from 10 eV below the Fermi level to 5 eV above. The dipole is the whole cell's, and is positive where its positive end is on top. Lists of vibrations hold the other atoms still, and so can give a smaller imaginary one. Positions are those of the molecule and the atoms that hold it, with the vacuum along +z."}, "known_errors": ["This method's transition states missed our check against measurements: r²SCAN+rVV10 put 18 of 19, mostly of small molecules on silicon and metals, lower against the gas than experiments do, and was off by 0.38 eV on average (76% of their mean size, or 3.7 decades in a rate at 250 °C), and rev-vdW-DF2 by 0.30 eV (59%). A second check judged r²SCAN+rVV10's mean errors by pass marks that we fixed beforehand. Its measurements are mostly of small molecules, and its desorptions mostly of weakly bound ones, near 200 K. The 55 free-energy barriers to desorption from metals were 22% off, mostly too high, which passes, but is no better than guessing one value for all (rev-vdW-DF2 was 30% off, mostly too low, and misses). Without Au and Ag r²SCAN+rVV10's error is 32%, which would miss. The 31 on bare oxides and graphite were 18% off, which passes (rev-vdW-DF2 was 29% off, and misses). The 20 prefactors of desorption were 1.5 decades off, mostly too high, which only just passes, but is no better than guessing one value for all. The 16 free-energy barriers to a first reaction on metals were 26% off, mostly too low, which misses (rev-vdW-DF2 was 26% off, mostly too low, and misses). The 14 free-energy barriers to a layer's decomposition on metals were 51% off, mostly too high, which misses, and is no better than guessing one value for all (rev-vdW-DF2 was 50% off, and misses). The worst was four times too high, in a perfect layer that left its fragments no free site, and 3 more layers gave no value. The 10 chances that a precursor reacts at a collision were 4.2 decades off, too high in 8, which misses, and is no better than guessing one value for all (rev-vdW-DF2 was 4.0 decades off, too high in 8, and misses). About half of those references are our estimates from the dose that saturates a face, whereas the calculation is for its best site. The 12 chances that H₂ or CH₄ reacts at a collision with a metal were 1.6 decades off, too high in 12, which passes (rev-vdW-DF2 was 1.0 decades off, too high in 10, and passes). The 43 full layers' densities were 27% off, which misses. On metals the outcome was right for 42 of 43 molecules that react on heating, and 18 of 27 that leave whole, which misses. Another 5 of its slowest cases hadn't ended. No rate was checked for a precursor of Mo, Ru or Hf, on a native oxide, or for any precursor on a layer.", "In r²SCAN+rVV10, 39 bound states moved by 0.02 eV on average (1% of the binding), and by 0.2 eV at most. The tops of 34 fastest reactions moved by 0.11 eV (11% of the barrier): four were lower by 0.1 to 0.5 eV, and three were higher, the worst by 0.8 and 1.2 eV. Once a slower reaction's top fell by 0.5 eV, which made it the fastest. Both searches share their potentials and their rules for sites, so they can miss the same path.", "Outside the rates, energies are electronic ones, extrapolated to no smearing, with no zero-point, thermal or entropy terms and no spin–orbit coupling. They hold for this slab and coverage, and the slab's size wasn't varied for this case.", "The face is one ideal slab, without steps, defects or impurities other than any that its description names, and it carries one such molecule in each cell.", "These are calculated steps on ideal slabs, and no forecast of whether or where a film grows, even where the methods agree. A rule that we built on such steps called 22 of 50 published cases of selective deposition rightly (44%), where always saying “no selectivity” gets 25.", "The TiSi₂(001) slab isn't in its lowest form. The values here count from the slab as it was prepared, unless they say otherwise. We didn't test whether a state has taken a lower form."], "binding": {"value": {"quantity": "adsorption energy, which is negative where it binds. With its sign turned it's the barrier to desorption, if none lies in the way of adsorption", "eV": {"r²SCAN+rVV10": -1.44, "optB88-vdW": -1.43, "rev-vdW-DF2": -1.38, "RPBE": -0.23}, "agreement": "The slab's 3 methods with dispersion agree on the sign, and span 0.06 eV, or 4% of r²SCAN+rVV10's value. RPBE, without dispersion, has the same sign as r²SCAN+rVV10."}, "relaxed_poses_above_the_lowest_in_r²SCAN+rVV10_eV": "0.00, 0.04, 0.07, 0.09, 0.11, 0.14. These are the relaxations' own energies, before any search for a lower magnetic state.", "held_by": "1 bond between its S and the face's Ti", "shortest_distances_Å": {"its S to the face's Ti": 2.57}, "states": {"the surface alone": {"bonded_neighbours_Å": {"Ti73": "8 Si at 2.51 to 2.86", "Ti78": "8 Si at 2.51 to 2.86"}, "bader_charges_e": {"Ti73": 1.23, "Ti78": 1.23}, "work_function_eV": 3.84, "d_band_centres_from_the_fermi_level_eV": {"Ti73": 0.67, "Ti78": 0.67}, "dipole_e_Å": 0.05}, "the free molecule": {"bonded_neighbours_Å": {"S101": "H111 1.34, C100 1.82", "H102": "C97 1.09"}, "bader_charges_e": {"S101": 0.0, "H102": -0.02}, "homo_lumo_gap_eV": {"r²SCAN+rVV10": 5.37}}, "the bound molecule": {"bonded_neighbours_Å": {"Ti73": "8 Si at 2.56 to 2.90, S101 2.57", "Ti78": "8 Si at 2.54 to 2.90", "S101": "H111 1.35, C100 1.84, Ti73 2.57", "H102": "C97 1.11"}, "bader_charges_e": {"Ti73": 1.29, "Ti78": 1.25, "S101": -0.1, "H102": -0.05, "sum over the atoms from the gas": -0.09}, "work_function_eV": 3.21, "dipole_e_Å": 0.59}}, "vibrations": {"method": "r²SCAN+rVV10, harmonic, with imaginary wavenumbers written as negative", "moving_atoms": "C4H10S", "zero_point_energy_less_the_reactants_eV": 0.03, "wavenumbers_per_cm": [3101, 3083, 3056, 3039, 3025, 3007, 3002, 2983, 2881, 2615, 1519, 1480, 1474, 1462, 1455, 1366, 1360, 1348, 1315, 1299, 1256, 1204, 1129, 1087, 1070, 995, 946, 901, 847, 799, 726, 688, 427, 417, 313, 263, 220, 188, 170, 142, 109, 93, 65, 53, 47]}, "positions_Å": "Ti73 0.38 2.38 12.47; Ti78 -3.96 0.75 12.44; C97 -3.96 0.72 15.35; C98 -3.32 1.53 16.47; C99 -2.09 2.32 16.02; C100 -0.87 1.44 15.85; S101 0.56 2.26 15.03; H102 -4.40 1.41 14.61; H103 -3.25 0.04 14.87; H104 -4.79 0.10 15.71; H105 -3.04 0.87 17.29; H106 -4.06 2.23 16.87; H107 -2.31 2.83 15.07; H108 -1.86 3.11 16.75; H109 -1.07 0.57 15.21; H110 -0.51 1.07 16.81; H111 0.29 3.51 15.45"}, "reactions": [{"sort": "scission of its S–H bond", "equation": "BuSH → SBu* + H*, by S–H scission", "reacting_bonds": {"where_the_path's_search_began": "over one Ti atom", "bonds_to_break": ["S101–H111"], "pairs_that_the_search_drew_together": ["H111–Ti77", "S101–Ti77"]}, "outcome": "One saddle was found on the path.", "values": [{"quantity": "barrier, from the bound molecule to the highest saddle", "eV": {"r²SCAN+rVV10": 0.3, "optB88-vdW": 0.32, "rev-vdW-DF2": 0.29, "RPBE": 0.32}, "agreement": "The slab's 3 methods with dispersion span 0.03 eV, or 10% of r²SCAN+rVV10's value."}, {"quantity": "energy of the highest saddle, from the reactants apart", "eV": {"r²SCAN+rVV10": -1.14, "optB88-vdW": -1.11, "rev-vdW-DF2": -1.09, "RPBE": 0.09}, "agreement": "The slab's 3 methods with dispersion agree on the sign, and span 0.05 eV, or 4% of r²SCAN+rVV10's value. RPBE, without dispersion, has the opposite sign to r²SCAN+rVV10."}, {"quantity": "reaction energy with all the products on the surface, from the reactants apart", "eV": {"r²SCAN+rVV10": -2.25, "optB88-vdW": -2.14, "rev-vdW-DF2": -2.13, "RPBE": -0.88}, "agreement": "The slab's 3 methods with dispersion agree on the sign, and span 0.12 eV, or 5% of r²SCAN+rVV10's value. RPBE, without dispersion, has the same sign as r²SCAN+rVV10."}], "states": [{"state": "the path's start", "is": "a minimum", "energy_eV": -1.37, "lengths_Å": {"S101–H111": 1.35, "H111–Ti77": 3.09, "S101–Ti77": 2.62}, "bonded_neighbours_Å": {"Ti77": "8 Si at 2.56 to 2.90, S101 2.62", "S101": "H111 1.35, C100 1.84, Ti77 2.62", "H111": "S101 1.35"}, "bader_charges_e": {"Ti77": 1.29, "S101": -0.1, "H111": 0.0, "sum over the atoms from the gas": -0.07}, "work_function_eV": 3.2, "dipole_e_Å": 0.6}, {"state": "the saddle", "is": "a saddle", "energy_eV": -1.14, "lengths_Å": {"S101–H111": 1.6, "H111–Ti77": 2.02, "S101–Ti77": 2.5}, "imaginary_wavenumber_per_cm": 754, "bonded_neighbours_Å": {"Ti77": "H111 2.02, S101 2.50, 8 Si at 2.58 to 2.97", "S101": "H111 1.60, C100 1.84, Ti77 2.50", "H111": "S101 1.60, Ti77 2.02"}, "bader_charges_e": {"Ti77": 1.33, "S101": -0.35, "H111": -0.05, "sum over the atoms from the gas": -0.4}, "work_function_eV": 3.49, "dipole_e_Å": 0.35}, {"state": "the path's end", "is": "a minimum", "energy_eV": -2.25, "lengths_Å": {"S101–H111": 3.18, "H111–Ti77": 1.97, "S101–Ti77": 2.55}, "bonded_neighbours_Å": {"Ti77": "H111 1.97, S101 2.55, 8 Si at 2.59 to 2.98", "S101": "C100 1.83, Si85 2.30, Ti77 2.55", "H111": "Si81 1.64, Ti77 1.97"}, "bader_charges_e": {"Ti77": 1.34, "S101": -0.73, "H111": -0.69, "sum over the atoms from the gas": -1.43}, "work_function_eV": 3.42, "dipole_e_Å": 0.41, "other_bonds_since_the_reactants": "Si81–H111 and Si85–S101 formed"}], "vibrations_at_its_top": {"method": "r²SCAN+rVV10, harmonic, with imaginary wavenumbers written as negative", "moving_atoms": "C4H10SSiTi", "zero_point_energy_less_the_reactants_eV": -0.09, "wavenumbers_per_cm": [3090, 3075, 3054, 3045, 3010, 3005, 2990, 2953, 2894, 1518, 1479, 1474, 1462, 1451, 1366, 1358, 1348, 1314, 1296, 1242, 1195, 1153, 1118, 1078, 1059, 984, 925, 885, 801, 793, 728, 706, 428, 348, 301, 270, 264, 245, 225, 212, 192, 167, 164, 141, 124, 109, 95, 70, 57, 49, -754]}, "positions_Å": {"the saddle": "Ti77 4.97 3.83 12.52; C97 8.62 0.75 15.31; C98 8.17 1.64 16.47; C99 7.30 2.83 16.04; C100 5.86 2.43 15.73; S101 4.91 3.83 15.02; H102 7.76 0.37 14.74; H103 9.30 1.34 14.66; H104 9.19 -0.11 15.66; H105 9.05 2.02 16.98; H106 7.62 1.03 17.20; H107 7.29 3.58 16.84; H108 7.74 3.31 15.16; H109 5.34 2.11 16.64; H110 5.82 1.60 15.01; H111 4.00 2.95 14.04", "the path's end": "Ti77 4.91 3.93 12.50; Si81 3.33 1.79 12.45; Si85 7.67 3.20 12.50; C97 8.85 0.35 15.35; C98 8.45 1.13 16.59; C99 8.04 2.57 16.27; C100 6.69 2.65 15.56; S101 6.63 4.04 14.38; H102 7.98 0.24 14.67; H103 9.68 0.85 14.84; H104 9.18 -0.67 15.57; H105 9.29 1.15 17.29; H106 7.63 0.62 17.11; H107 8.02 3.18 17.17; H108 8.81 3.00 15.62; H109 5.86 2.79 16.26; H110 6.47 1.75 14.98; H111 3.80 2.79 13.66"}}, {"sort": "scission of one of its C–H bonds", "equation": "BuSH → C₄H₉S* + H*, by C–H scission", "reacting_bonds": {"where_the_path's_search_began": "at a C bonded to one C and three H, with the molecule's H brought to a Si atom bonded to two Si and four Ti, and its C to a Ti atom bonded to eight Si and two Ti", "bonds_to_break": ["C97–H102"], "pairs_that_the_search_drew_together": ["H102–Si81", "C97–Ti77"]}, "outcome": "One saddle was found on the path.", "doubts": ["Some of these results are doubtful; see the notes after them."], "values": [{"quantity": "barrier, from the bound molecule to the highest saddle", "eV": {"r²SCAN+rVV10": 1.04, "optB88-vdW": 1.07, "rev-vdW-DF2": 1.02, "RPBE": 1.21}, "agreement": "The slab's 3 methods with dispersion span 0.05 eV, or 5% of r²SCAN+rVV10's value."}, {"quantity": "energy of the highest saddle, from the reactants apart", "eV": {"r²SCAN+rVV10": -0.39, "optB88-vdW": -0.36, "rev-vdW-DF2": -0.36, "RPBE": 0.98}, "agreement": "The slab's 3 methods with dispersion agree on the sign, and span 0.03 eV, or 8% of r²SCAN+rVV10's value. RPBE, without dispersion, has the opposite sign to r²SCAN+rVV10."}, {"quantity": "reaction energy with all the products on the surface, from the reactants apart", "eV": {"r²SCAN+rVV10": -0.66, "optB88-vdW": -0.64, "rev-vdW-DF2": -0.59, "RPBE": 0.75}, "agreement": "The slab's 3 methods with dispersion agree on the sign, and span 0.07 eV, or 11% of r²SCAN+rVV10's value. RPBE, without dispersion, has the opposite sign to r²SCAN+rVV10."}], "states": [{"state": "the saddle", "is": "a saddle", "energy_eV": -0.39, "lengths_Å": {"C97–H102": 1.61, "H102–Si81": 1.81, "C97–Ti77": 2.26}, "imaginary_wavenumber_per_cm": 916, "bonded_neighbours_Å": {"Ti77": "H102 1.79, C97 2.26, 8 Si at 2.62 to 3.02", "Si81": "H102 1.81, Si58 2.51, Si94 2.69, Si90 2.81, Ti49 2.57, Ti77 2.62, Ti74 2.67, Ti73 3.01", "C97": "H104 1.10, H103 1.10, C98 1.52, Ti77 2.26", "H102": "Ti77 1.79, Si81 1.81"}, "bader_charges_e": {"Ti77": 1.38, "Si81": -0.27, "C97": -0.32, "H102": -0.29, "sum over the atoms from the gas": -0.67}, "work_function_eV": 3.38, "dipole_e_Å": 0.44, "other_bonds_since_the_reactants": "Ti73–S101 formed"}, {"state": "the path's end", "is": "a minimum", "energy_eV": -0.66, "lengths_Å": {"C97–H102": 2.33, "H102–Si81": 1.57, "C97–Ti77": 2.19}, "bonded_neighbours_Å": {"Ti77": "H102 1.91, C97 2.19, 8 Si at 2.64 to 2.99", "Si81": "H102 1.57, Si58 2.49, Si94 2.68, Si90 2.73, Ti49 2.55, Ti74 2.63, Ti77 2.71, Ti73 2.98", "C97": "H103 1.10, H104 1.10, C98 1.53, Ti77 2.19", "H102": "Si81 1.57, Ti77 1.91"}, "bader_charges_e": {"Ti77": 1.46, "Si81": 0.07, "C97": -0.39, "H102": -0.69, "sum over the atoms from the gas": -1.23}, "work_function_eV": 3.57, "dipole_e_Å": 0.28, "other_bonds_since_the_reactants": "Ti73–S101 and Ti77–H102 formed"}], "notes_on_the_results": {"doubts": ["By the path's start, Si81–Si93 parted too. The energies include that."]}}], "other_sorts_that_were_searched": [{"sort": "scission of its C–S bond", "equation": "BuSH → SH* + C₄H₉*", "outcome": "The potential ranked it behind those above, so DFT didn't follow it."}], "rates": {"about": "Rates are by transition-state theory, from each named method's energies on r²SCAN+rVV10's structures, with a value for each temperature. The spread is the range of the methods' logarithms. rev-vdW-DF2 and optB88-vdW are close kin, so their agreement shows little. Gases are ideal, with their translation, rigid rotation, symmetry number and spin. Calculated vibrations are r²SCAN+rVV10's harmonic ones, of the whole molecule and of the surface's light atoms that it engages. A small imaginary one counts as real, and any under 50 cm⁻¹ is raised to that. Estimated vibrations come from a rule of ours, which turns a gas's rigid motions into soft vibrations and is fitted to calculated ones, so their prefactors are only typical ones. On 919 calculated states, most of them outside that fit, it misses the free energy's thermal part by 12% on average (about 13-fold in a rate at 280 °C), and by far more with bulky ligands, so it's shifted to match a like calculated state where there is one. Every site is taken to cover 0.2 nm², to match the calculated one, to ignore its neighbours and to trap each molecule that strikes it while it's empty. Desorption follows from that by detailed balance. “At once” marks a constant over kT/h, about 10¹³ s⁻¹, where this theory fails and no spread is given. A reaction's rate is how fast an unreacted site is converted for good, if that were its only reaction. A product can fall back until its by-product leaves, or until a further step uses it up, which is assumed to take a second. Only the time that a site spends unreacted is counted, so a rate can exceed that step's. An H atom that splits off an arriving molecule on a metal is assumed not to return. The rate includes the wait for a molecule, so it can't exceed the collisions, and methods that all reach that limit may still differ on the barrier. Tunnelling, other conformers and a weakly bound molecule's free gliding are left out, so the spread isn't the whole error. These are single steps on an ideal face, and not rates of growth.", "celsius": [150, 250, 350, 450], "gas_pressure_Pa": 10, "log10_collisions_with_a_site_per_second": [4.4, 4.4, 4.3, 4.3], "the_whole_molecule": {"vibrations": "calculated", "entropy_of_adsorption_J_per_mol_K_at_250_C_and_1_bar": -186, "desorption": {"log10_prefactor_per_second_at_250_C": 17.9, "arrhenius_activation_energy_eV_at_250_C": {"r²SCAN+rVV10": 1.35, "rev-vdW-DF2": 1.29, "optB88-vdW": 1.34}, "log10_rate_constant_per_second": {"r²SCAN+rVV10": [1.8, 4.9, 7.0, 8.5], "rev-vdW-DF2": [2.6, 5.5, 7.5, 8.9], "optB88-vdW": [1.9, 5.0, 7.1, 8.5], "spread": [0.8, 0.6, 0.5, 0.4]}}, "log10_share_of_sites_taken_if_it_did_not_react": {"r²SCAN+rVV10": [0.0, -0.7, -2.7, -4.2], "rev-vdW-DF2": [0.0, -1.2, -3.1, -4.6], "optB88-vdW": [0.0, -0.7, -2.7, -4.2], "spread": [0.0, 0.5, 0.4, 0.4]}}, "reactions": [{"equation": "BuSH → SBu* + H*, by S–H scission", "note": "By r²SCAN+rVV10 at 350 °C its H could return within a second, so its rate holds only if that H is carried off.", "vibrations": "calculated", "over_its_transition_state_from_the_bound_molecule": {"log10_prefactor_per_second_at_250_C": 12.9, "arrhenius_activation_energy_eV_at_250_C": {"r²SCAN+rVV10": 0.2, "rev-vdW-DF2": 0.19, "optB88-vdW": 0.22}, "log10_rate_constant_per_second": {"r²SCAN+rVV10": [10.6, 11.0, 11.4, 11.6], "rev-vdW-DF2": [10.7, 11.1, 11.4, 11.7], "optB88-vdW": [10.3, 10.8, 11.2, 11.4], "spread": [0.4, 0.3, 0.2, 0.3]}}, "log10_reverse_rate_constant_per_second": {"r²SCAN+rVV10": [1.1, 3.6, 5.2, 6.4], "rev-vdW-DF2": [1.9, 4.2, 5.7, 6.9], "optB88-vdW": [2.0, 4.3, 5.8, 7.0], "spread": [0.9, 0.7, 0.6, 0.6]}, "log10_chance_that_a_colliding_molecule_reacts_before_it_leaves": {"r²SCAN+rVV10": [0.0, 0.0, 0.0, 0.0], "rev-vdW-DF2": [0.0, 0.0, 0.0, 0.0], "optB88-vdW": [0.0, 0.0, 0.0, 0.0], "spread": [0.0, 0.0, 0.0, 0.0]}, "log10_rate_per_site_per_second_if_it_were_the_only_reaction": {"r²SCAN+rVV10": [4.4, 4.4, 4.3, 4.3], "rev-vdW-DF2": [4.4, 4.4, 4.3, 4.3], "optB88-vdW": [4.4, 4.4, 4.3, 4.3], "spread": [0.0, 0.0, 0.0, 0.0]}}, {"equation": "BuSH → C₄H₉S* + H*, by C–H scission", "note": "By r²SCAN+rVV10 at 150 °C its H could return within a second, so its rate holds only if that H is carried off.", "vibrations": "calculated and estimated", "over_its_transition_state_from_the_bound_molecule": {"log10_prefactor_per_second_at_250_C": 12.9, "log10_rate_constant_per_second": {"r²SCAN+rVV10": [1.7, 3.8, 5.3, 6.4], "rev-vdW-DF2": [2.0, 4.1, 5.5, 6.6], "optB88-vdW": [1.4, 3.6, 5.1, 6.2], "spread": [0.6, 0.5, 0.4, 0.4]}}, "log10_rate_per_site_per_second_if_it_were_the_only_reaction": {"r²SCAN+rVV10": [1.7, 3.1, 2.6, 2.1], "rev-vdW-DF2": [1.9, 2.8, 2.2, 1.8], "optB88-vdW": [1.3, 2.8, 2.3, 1.9], "spread": [0.6, 0.3, 0.4, 0.3]}}]}, "notes_on_the_results": {"doubts": ["This four-layer slab takes a slight (2×1) distortion, which is calculated and not a measured one."]}, "run_times": ["placing of the adsorbate's starts, by geometry alone: 4 s on 4 vCPUs (Intel Xeon).", "relaxations with a learned potential, and not DFT, 2 runs (111 atoms): 2 to 40 s each on one shared H100.", "anneals by molecular dynamics, and relaxations with a learned potential, and not DFT, 3 runs (111 atoms): 38 to 65 s each on one shared H100.", "search for poses with the learned potential PET-MAD-S 1.6.0 and D3 (111 atoms): 1,101 s on 16 vCPUs (AMD EPYC).", "r²SCAN+rVV10 relaxation, with the learned potential PET-MAD choosing the steps, 7 runs (96 to 111 atoms): 149 to 1,114 s each on 16 vCPUs (AMD EPYC, Intel Xeon).", "r²SCAN+rVV10 single point, with a search for lower electronic states, 8 runs (96 to 111 atoms): 641 to 1,822 s each on 16 vCPUs (AMD EPYC, Intel Xeon).", "r²SCAN+rVV10 relaxation of a molecule in the DFT code, with the learned potential PET-MAD choosing the steps (15 atoms): 24 s on 8 vCPUs (AMD EPYC).", "r²SCAN+rVV10 single point of a molecule in the DFT code, with a search for lower electronic states (15 atoms): 36 s on 8 vCPUs (AMD EPYC).", "search for the step's paths with the learned potential PET-MAD and D3(BJ), 3 runs (111 atoms): 1,102 to 4,882 s each on 16 vCPUs (AMD EPYC, Intel Xeon).", "r²SCAN+rVV10 search for saddles and their ends in the DFT code, with the learned potential PET-MAD choosing the steps, 2 runs (111 atoms): 4,881 to 9,194 s each on 16 vCPUs (AMD EPYC).", "rev-vdW-DF2 single point of a molecule in the DFT code, with a search for lower electronic states (15 atoms): 18 s on 8 vCPUs (AMD EPYC).", "optB88-vdW single point of a molecule in the DFT code, with a search for lower electronic states (15 atoms): 19 s on 8 vCPUs (AMD EPYC).", "RPBE single point of a molecule in the DFT code, with a search for lower electronic states (15 atoms): 11 s on 8 vCPUs (AMD EPYC).", "rev-vdW-DF2 single point, with a search for lower electronic states, 2 runs (96 to 111 atoms): 279 to 369 s each on 16 vCPUs (AMD EPYC).", "optB88-vdW single point, with a search for lower electronic states, 2 runs (96 to 111 atoms): 262 to 297 s each on 16 vCPUs (AMD EPYC).", "RPBE single point, with a search for lower electronic states, 2 runs (96 to 111 atoms): 260 to 319 s each on 16 vCPUs (AMD EPYC).", "rev-vdW-DF2 single points on 3 structures in the DFT code, with a search for lower electronic states, 2 runs (111 atoms): 1,150 to 1,158 s each on 16 vCPUs (AMD EPYC, Intel Xeon).", "optB88-vdW single points on 3 structures in the DFT code, with a search for lower electronic states, 2 runs (111 atoms): 943 to 1,827 s each on 16 vCPUs (AMD EPYC, Intel Xeon).", "RPBE single points on 3 structures in the DFT code, with a search for lower electronic states, 2 runs (111 atoms): 877 to 1,166 s each on 16 vCPUs (AMD EPYC).", "r²SCAN+rVV10 force constants by finite differences in the DFT code, 8 runs (96 to 111 atoms): 534 to 4,060 s each on 16 vCPUs (AMD EPYC, Intel Xeon).", "r²SCAN+rVV10 force constants by finite differences in the DFT code (15 atoms): 335 s on 8 vCPUs (AMD EPYC)."]}